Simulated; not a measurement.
{"what": "The passage of one Ru atom through monolayer 1H-MoS₂ with a 21.8° tilt boundary of pentagons and heptagons, with S–S bonds.", "series": ["Metals through monolayer 1H-MoS₂ with a 21.8° tilt boundary of pentagons and heptagons, with S–S bonds (the metal changes)", "Ru through openings in monolayer 1H-MoS₂ (the opening changes)"], "method": "Plane-wave PAW DFT in our DFT code, with a smooth cutoff about 450 eV, Gaussian smearing of 0.01 eV, a dipole correction and a search for lower electronic states at each minimum and top. Structures, and every value that names no other method, are from r²SCAN+rVV10 on Γ alone, at its own lattice constant. The values of HSE06+rVV10, rev-vdW-DF2, RPBE are single points at those structures, and not their own minima or saddles. HSE06's rVV10 has our DFT code's own fitted damping. RPBE has no dispersion. Each value under energies includes the change that r²SCAN+rVV10 gave on a Γ-centred 3×3 k-mesh. The periodic cell is neutral, with one guest, and the sheet free-standing, with no substrate, metal film or field. Energies are static, with no zero-point or thermal terms, and with collinear spin and no spin–orbit coupling.", "search": "The learned potential PET-MAD-S 1.6 proposed the structures: it dropped the atom on up to ten spots of each face (or of one, where they're alike) and put it at 16 random places in the sheet, all within 2.6 Å of the defect's middle, and relaxed 3 ways through, of which 1 had its minima relaxed in DFT. The minima and tops given here were then relaxed in r²SCAN+rVV10, with every atom free and the cell fixed, the tops by a climbing elastic band. The atom was also dropped into the widest channel in r²SCAN+rVV10 itself. The path is the lowest over all those hops, which may be joined through copies by symmetry. Hops that looked far lower than the highest weren't climbed. No path was tried on which the atom stays behind in place of one of the sheet's, so a lower route may exist.", "lab_check": "The barriers are unchecked, as we found no measured one for a metal's passage through a known opening. Against related measurements, mostly on supported sheets or bulk crystals, r²SCAN+rVV10 missed two of our marks. Taking a top under the free atom's energy plus 0.3 eV as passable, it gave 4 of 5 reported outcomes (3 of them inferred with DFT's help), but not the only one that was blocked, Au at bilayer silica. For K on graphene it gave a binding 46% (0.46 eV) stronger, and a height just over 7% lower, than those on graphite, against marks of 25% and 7%. It met our marks on 6 bond lengths in graphene's holes (1.2% off on average; 4 are EXAFS fits of N-doped carbon powders) and on adatoms' sites and magnetism (5 of 6 right, but not Co's site).", "known_errors": "The search can miss a lower path or minimum. A second one, with other random starts and twice the effort, moved 5 of 58 random cases' barriers by over 0.1 eV: one down by 0.4 eV (53%), and four up by 8 to 14%. Another learned potential led DFT to a barrier over 0.1 eV lower in 2 of 27 (by 4 to 5%), and to such a deeper minimum in 1 of 28 (by 7% of its binding). Cells about twice as large moved 10 barriers by 0.05 eV on average (1.5% of their mean, but 45% of the smallest), and their binding energies by up to 7%, though the cases that depend most on the k-mesh weren't among them. In 4 cases VASP, on the same structures, differed by up to 0.02 eV in the barrier (at most 8%) and up to 0.13 eV in the binding energy (29% of that one).", "definitions": "A minimum counts if the guest has pulled none of the sheet's atoms from its place and lies within 3.4 Å of the defect's axis, or else only where no other was found. A landing is the lowest such one that an atom dropped from that side relaxed into, which can lie within the sheet, or at which the proposed paths stopped at over 2.1 Å from the middle on that side, if the way from there has the same top. A barrier is the path's top over that landing, so it leaves out the energy to get away again afterwards. The binding energy is the free atom's and the empty sheet's, less that of the deepest minimum that counts, which needn't lie on the path. A height is over the sheet's middle plane, as that lies about the atom. The solid metal is hcp Ru.", "empty_sheet": {"cell": "Mo40S80", "unstrained_lattice_constant_A": 3.172, "faces_are_alike": true, "widest_straight_channel_radius_to_the_nuclei_A": 2.02, "cell_moment_muB": {"r²SCAN+rVV10": 0.0, "HSE06+rVV10": 0.0, "rev-vdW-DF2": 0.0, "RPBE": 0.0}, "highest_filled_and_lowest_empty_level_from_the_upper_vacuum_eV": {"r²SCAN+rVV10": [-5.43, -5.31], "HSE06+rVV10": [-5.77, -5.17]}, "about": "The cell holds two opposed boundaries, 10.5 Å apart, and its sides were relaxed before the guest came. The second has the other element's like bonds, and the levels can be its."}, "free_atom_moment_muB": {"r²SCAN+rVV10": 4.0, "HSE06+rVV10": 4.0, "rev-vdW-DF2": 4.0, "RPBE": 4.0}, "outcome": "A trap lies on the path, out of which the atom has to climb about 1.5 eV in r²SCAN+rVV10, more than the barrier from above. In r²SCAN+rVV10 the cell's moment is 2 μB at the upper landing and 4 at the top, so the barrier assumes that the spin changes freely on the way. In r²SCAN+rVV10 the opening holds the atom 4.0 eV more tightly than the perfect sheet does, so getting away costs more than passing.", "energies": {"barrier_from_above_eV": {"r²SCAN+rVV10": 0.3, "HSE06+rVV10": 0.24, "rev-vdW-DF2": 0.3, "RPBE": 0.33}, "binding_energy_eV": {"r²SCAN+rVV10": 6.82, "HSE06+rVV10": 6.89, "rev-vdW-DF2": 7.2, "RPBE": 5.72}, "top_over_the_free_atom_eV": {"r²SCAN+rVV10": -5.33, "HSE06+rVV10": -5.14, "rev-vdW-DF2": -5.8, "RPBE": -4.44}, "top_over_the_deepest_minimum_eV": {"r²SCAN+rVV10": 1.49, "HSE06+rVV10": 1.75, "rev-vdW-DF2": 1.4, "RPBE": 1.28}, "deepest_minimum_over_the_solid_metal_eV": {"r²SCAN+rVV10": -0.15}, "top_over_the_solid_metal_eV": {"r²SCAN+rVV10": 1.34}, "deepest_minimum_over_an_adatom_on_the_perfect_sheet_eV": {"r²SCAN+rVV10": -3.97, "HSE06+rVV10": -4.39, "rev-vdW-DF2": -4.01, "RPBE": -3.46}, "top_over_an_adatom_on_the_perfect_sheet_eV": {"r²SCAN+rVV10": -2.48, "HSE06+rVV10": -2.65, "rev-vdW-DF2": -2.61, "RPBE": -2.18}}, "agreement": {"barrier_from_above": "The 4 functionals span 0.09 eV (30% of r²SCAN+rVV10's value), and agree on the sign.", "binding_energy": "The 4 functionals span 1.48 eV (22% of r²SCAN+rVV10's value), and agree on the sign.", "top_over_the_free_atom": "The 4 functionals span 1.36 eV (26% of r²SCAN+rVV10's value), and agree on the sign."}, "landing_from_above": {"height_A": 1.32, "nearest_neighbours_A": {"S": [2.25, 2.25, 2.38, 2.38], "Mo": [2.64, 2.78, 2.78]}, "guest_hirshfeld_moment_muB": 0.02, "guest_bader_charge_e": 0.31, "sheet_bonds_opened": ["S–S from 2.07 to 2.81 Å"], "largest_move_of_a_sheet_atom_A": 0.42, "cell_moment_muB": {"r²SCAN+rVV10": 2.0, "HSE06+rVV10": 2.0, "rev-vdW-DF2": 1.92, "RPBE": 2.0}, "about_the_moments": "On the finer k-mesh r²SCAN+rVV10 gives the cell 0.0 μB, so these moments, and the splitting of any levels, come partly from the coarser one.", "highest_filled_and_lowest_empty_level_from_the_upper_vacuum_eV": {"r²SCAN+rVV10": [-5.48, -5.42], "HSE06+rVV10": [-5.78, -5.4]}}, "deepest_minimum": {"height_A": 0.02, "nearest_neighbours_A": {"S": [2.28, 2.28, 2.29, 2.29], "Mo": [2.68, 2.68, 2.94, 2.94, 2.97]}, "guest_hirshfeld_moment_muB": 0.71, "guest_bader_charge_e": 0.37, "sheet_bonds_opened": ["S–S from 2.07 to 2.90 Å", "S–S from 2.07 to 2.87 Å"], "largest_move_of_a_sheet_atom_A": 0.42, "cell_moment_muB": {"r²SCAN+rVV10": 4.0, "HSE06+rVV10": 4.0, "rev-vdW-DF2": 3.08, "RPBE": 2.0}, "about_the_moments": "On the finer k-mesh r²SCAN+rVV10 gives the cell 2.0 μB, so these moments, and the splitting of any levels, come partly from the coarser one.", "highest_filled_and_lowest_empty_level_from_the_upper_vacuum_eV": {"r²SCAN+rVV10": [-5.62, -5.53], "HSE06+rVV10": [-5.96, -5.47]}}, "top_of_the_path": {"height_A": 0.74, "nearest_neighbours_A": {"S": [2.29, 2.29, 2.43, 2.48], "Mo": [2.63, 2.64, 2.65]}, "guest_hirshfeld_moment_muB": 0.92, "guest_bader_charge_e": 0.45, "sheet_bonds_opened": ["S–S from 2.07 to 2.86 Å"], "largest_move_of_a_sheet_atom_A": 0.45, "cell_moment_muB": {"r²SCAN+rVV10": 4.0, "HSE06+rVV10": 4.0, "rev-vdW-DF2": 4.0, "RPBE": 4.0}, "highest_filled_and_lowest_empty_level_from_the_upper_vacuum_eV": {"r²SCAN+rVV10": [-5.52, -5.45], "HSE06+rVV10": [-5.81, -5.42]}, "energy_of_bending_the_sheet_alone_eV": 1.68}, "path": {"about": "From above to below, in r²SCAN+rVV10, without the finer mesh. Energies count from the landing from above, and the images' include the smearing's entropy.", "steps": [{"minimum_eV": 0.0, "height_A": 1.32, "nearest_neighbours_A": {"S": [2.25, 2.25, 2.38, 2.38], "Mo": [2.64, 2.78, 2.78]}}, {"hop": "climbed", "top_eV": 0.29, "images_height_A": [1.32, 0.74, 0.68, 0.22, 0.02], "images_eV": [0.0, 0.29, 0.14, -0.7, -1.19], "images_cell_moment_muB": [2.0, 4.0, 4.0, 3.9, 4.0]}, {"minimum_eV": -1.19, "height_A": 0.02, "nearest_neighbours_A": {"S": [2.28, 2.28, 2.29, 2.29], "Mo": [2.68, 2.68, 2.94, 2.94, 2.97]}}, {"hop": "a copy of another by symmetry", "top_eV": 0.29, "images_height_A": [-0.02, -0.22, -0.68, -0.74, -1.32], "images_eV": [-1.19, -0.7, 0.14, 0.29, 0.0], "images_cell_moment_muB": [4.0, 3.9, 4.0, 4.0, 2.0]}, {"minimum_eV": 0.0, "height_A": -1.32, "nearest_neighbours_A": {"S": [2.25, 2.25, 2.38, 2.38], "Mo": [2.64, 2.78, 2.78]}}], "crosses_this_far_from_the_axis_A": 1.0}, "structures": {"about": "Cartesian positions in Å, from r²SCAN+rVV10, of the guest and of 24 of the sheet's atoms about its way.", "cell": [[16.932, 0.0, 0.0], [0.0, 20.971, 0.0], [0.0, 0.0, 17.0]], "empty": ["Mo -0.55 2.23 0.00", "S -1.19 3.98 1.54", "S -1.19 3.98 -1.54", "S -1.87 1.04 1.67", "S -1.87 1.04 -1.67", "S 1.22 1.80 1.53", "S 1.22 1.80 -1.53", "Mo 2.41 3.28 0.00", "Mo -0.55 -2.23 0.00", "S 1.22 -1.80 1.53", "S 1.22 -1.80 -1.53", "S -1.87 -1.04 1.67", "S -1.87 -1.04 -1.67", "S -1.19 -3.98 1.54", "S -1.19 -3.98 -1.54", "S -4.79 0.00 1.56", "S -4.79 0.00 -1.56", "Mo 2.41 -3.28 0.00", "Mo -3.67 1.41 0.00", "Mo 1.90 0.00 0.00", "S 3.68 0.00 1.56", "S 3.68 0.00 -1.56", "Mo -3.67 -1.41 0.00", "S -4.27 -3.06 -1.59"], "landing_from_above": ["Ru -0.22 0.00 1.51", "Mo -0.60 2.42 0.21", "S -1.20 4.24 1.62", "S -1.19 4.00 -1.51", "S -1.94 1.40 1.86", "S -1.82 1.05 -1.44", "S 1.25 1.87 1.75", "S 1.20 1.75 -1.31", "Mo 2.42 3.31 0.07", "Mo -0.60 -2.42 0.21", "S 1.25 -1.87 1.75", "S 1.20 -1.75 -1.31", "S -1.94 -1.40 1.86", "S -1.82 -1.05 -1.44", "S -1.20 -4.24 1.62", "S -1.19 -4.00 -1.51", "S -4.76 0.00 1.69", "S -4.73 0.00 -1.46", "Mo 2.42 -3.31 0.07", "Mo -3.68 1.43 0.13", "Mo 2.07 0.00 0.18", "S 3.80 0.00 1.71", "S 3.71 0.00 -1.50", "Mo -3.68 -1.43 0.13", "S -4.26 -3.03 -1.53"], "deepest_minimum": ["Ru -1.05 0.00 0.03", "Mo -0.58 2.64 0.01", "S -1.20 4.32 1.58", "S -1.20 4.32 -1.57", "S -1.79 1.45 1.63", "S -1.78 1.43 -1.60", "S 1.22 1.87 1.49", "S 1.22 1.88 -1.49", "Mo 2.43 3.35 0.00", "Mo -0.58 -2.64 0.01", "S 1.22 -1.87 1.49", "S 1.22 -1.88 -1.49", "S -1.79 -1.45 1.63", "S -1.78 -1.43 -1.60", "S -1.20 -4.32 1.58", "S -1.20 -4.32 -1.57", "S -4.59 0.00 1.57", "S -4.58 0.00 -1.55", "Mo 2.43 -3.35 0.00", "Mo -3.56 1.53 0.01", "Mo 1.92 0.00 -0.01", "S 3.67 0.00 1.57", "S 3.67 0.00 -1.59", "Mo -3.56 -1.53 0.01", "S -4.28 -3.14 -1.57"], "top_of_the_path": ["Ru -0.37 0.00 0.89", "Mo -0.63 2.52 0.12", "S -1.21 4.27 1.59", "S -1.23 4.10 -1.57", "S -1.90 1.43 1.83", "S -1.81 1.15 -1.47", "S 1.16 1.73 1.66", "S 1.19 1.78 -1.38", "Mo 2.40 3.30 0.03", "Mo -0.61 -2.52 0.14", "S 1.21 -1.76 1.64", "S 1.20 -1.80 -1.38", "S -1.87 -1.43 1.88", "S -1.75 -1.02 -1.35", "S -1.20 -4.28 1.61", "S -1.21 -4.09 -1.55", "S -4.71 0.01 1.71", "S -4.67 -0.01 -1.45", "Mo 2.42 -3.31 0.04", "Mo -3.65 1.46 0.13", "Mo 2.13 0.00 0.07", "S 3.80 0.00 1.67", "S 3.76 -0.01 -1.59", "Mo -3.63 -1.45 0.15", "S -4.24 -3.03 -1.51"]}, "run_times": ["relaxation with r²SCAN+rVV10 in our DFT code (3 atoms): 6 s on 8 vCPUs (AMD EPYC).", "starting structures, relaxed by the learned potential PET-MAD-S 1.6 (120 atoms): 83 s on 4 vCPUs (AMD EPYC).", "relaxation with r²SCAN+rVV10 in our DFT code (120 atoms): 51 s on 16 vCPUs (AMD EPYC).", "r²SCAN+rVV10 relaxations in our DFT code, with searches for lower electronic states, 7 runs (120 to 121 atoms): 254 to 2,027 s each on 16 vCPUs (AMD EPYC).", "a search for resting places and paths, by the learned potential PET-MAD-S 1.6 (121 atoms): 668 s on 8 vCPUs (Intel Xeon).", "r²SCAN+rVV10 climbing elastic band in our DFT code, with a search for lower electronic states at its top (121 atoms): 1,987 s on 16 vCPUs (AMD EPYC).", "single points in our DFT code, with searches for lower electronic states, by r²SCAN+rVV10, rev-vdW-DF2, RPBE, 5 runs (1 to 121 atoms): 30 to 2,485 s each on 16 vCPUs (AMD EPYC).", "HSE06+rVV10 single point in our DFT code, started from r²SCAN+rVV10's, with searches for lower electronic states, 5 runs (1 to 121 atoms): 26 to 175 s each on one H200.", "single points in our DFT code, with searches for lower electronic states, by r²SCAN+rVV10 (120 atoms): 409 s on 16 vCPUs (AMD EPYC).", "r²SCAN+rVV10 relaxation of the solid metal in our DFT code (2 atoms): 10 s on 8 vCPUs (AMD EPYC)."]}